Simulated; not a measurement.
{"formula": "Er2MgSe4", "space_group": "Fd-3m", "property": "point defect", "of": {"defect": "interstitial Se"}, "method": {"name": "HSE06 supercell at one k-point, with the atoms held where r²SCAN+rVV10 left them after a search in PBEsol, and corrected for its size", "program": "VASP 6.6.1, with our DFT code for the band gap and the permittivities, and pydefect 0.10.1 for the correction"}, "notes": ["Charges from +2 to −2 were calculated, in a supercell of 56 atoms whose images lie 11.5 Å apart. There, at one mean-value k-point, away from Γ, VASP relaxed 16 defect structures with PBEsol, and then, with r²SCAN+rVV10, the best at each charge that the defect held. A relaxation stops, often at its first step in the second functional, once it is predicted to gain under 4 meV more in the first or 8 meV in the second, and that gain is counted. One that runs out of steps may have up to 50 meV left. The size correction (after Kumagai and Oba) uses a static permittivity of 12.3.", "Each charge's spin was chosen at a k-point that splits degenerate levels, and in PBEsol unless another came close there, so a higher one may be the true one. Only its likeliest places were calculated, so a lower one may have been missed. Only the nearest neighbours are listed, so longer bonds may be left out.", "The remaining notes are on the crystal's structure and ground state.", "Er is calculated as trivalent, with its 4f electrons held in the core, so their moment and levels are left out. Its PAW file is pslibrary's, regenerated with an added f projector that was set by agreement with VASP.", "The gap in r²SCAN+rVV10 is typically 20 to 30% too narrow, by our tests."], "caution": "Some of these results are doubtful; see the notes after them.", "structure": {"origin_choice": 2, "cell": {"a": 11.488}, "sites": [["Er", "16c", 0, 0, 0], ["Mg", "8b", 0.375, 0.375, 0.375], ["Se", "32e", 0.2452, 0.2452, 0.2452]], "relaxed_in": "r²SCAN+rVV10", "starting_structure": "a calculated one from the Materials Project"}, "values": {"host_band_gap_eV": 2.18, "stable_charges": [2, 1, 0], "transition_levels": [{"charges": "+2/+1", "above_valence_band_eV": 0.03, "below_conduction_band_eV": 2.16}, {"charges": "+1/0", "above_valence_band_eV": 0.35, "below_conduction_band_eV": 1.83}]}, "ground_state": {"method": "r²SCAN+rVV10", "program": "our DFT code", "energy_above_hull_meV_per_atom": 4, "magnetic_order_without_4f_moments": "none"}, "notes_on_the_results": {"notes": ["VASP then ran HSE06 on six of the defect's structures and on the perfect cell, with the atoms held. Those are the states that were stable in r²SCAN or might become so, and the hybrid hasn't tested any other charge. The valence-band top is the perfect cell's highest level, moved by r²SCAN's step from its k-point to the true top, and the gap of 2.2 eV is HSE06's by our DFT code. The 4f electrons of Er are held in the core, so any band edge, level or trapping that they would bring is left out.", "As the Fermi level rises through the gap, the defect's charge goes from +2 to +1, then 0. (+2/+1) lies 0.03 eV above the valence-band top and 2.16 eV below the conduction-band bottom. (+1/0) lies 0.35 eV above the valence-band top and 1.83 eV below the conduction-band bottom. No negative state was found to be stable in the gap (though the crossing (0/−2) lies only 0.17 eV inside the conduction band).", "Counting from the valence-band top, the study from r²SCAN+rVV10's energies, in the same gap, has (+2/+1) at 0.01 eV; (+1/0) at 0.43 eV.", "At a charge of 0, it has 1 Se at 2.43 Å, 1 Mg at 2.68 Å and 2 Er at 2.76 to 2.88 Å, and one Se atom has moved 1.3 Å away from it. At a charge of +1, with one unpaired electron and 53% of the atoms' spin on two Se, it has 1 Se at 2.38 Å, 1 Mg at 2.74 Å and 1 Er at 2.84 Å, and one Se atom has moved 1.3 Å away from it. At a charge of +2, it has 2 Se at 2.36 to 2.73 Å, and one Se atom has moved 1.1 Å away from it.", "That near the valence-band top, and at so high a charge, (+2/+1) may not lie in the gap at all, given the error of the correction for the cell's size.", "The remaining notes are on the crystal's structure and ground state.", "Learned potentials relaxed some other structures of this formula and put them higher, and DFT didn't calculate them, so one may still be lower."], "on_the_method": {"known_error": "This sort of defect wasn't checked systematically, but donors' levels deeper than 0.1 eV were 0.3 eV from measured ones on average, and anion vacancies' 0.5 eV."}}, "run_times": {"this_property": ["Our DFT code, r²SCAN single point, 2 runs (14 atoms): 7 s (3×3×3 k-mesh) and 19 s (5×5×5 k-mesh) on 4 vCPUs.", "Our DFT code, r²SCAN single point with band energies, 3 runs (14 atoms): from 10 s (3×3×3 k-mesh, bands at 2 k-points) to 14 s (3×3×3 k-mesh, bands at 22 k-points) on 4 vCPUs, summing to 36 s.", "Our DFT code, HSE06 single point (14 atoms, 3×3×3 k-mesh): 22 s on 16 vCPUs (AMD EPYC).", "Our DFT code, r²SCAN DFPT Γ-point phonons, permittivity and Born charges with their ground state (14 atoms, 4×4×4 k-mesh, 6×6×6 k-mesh for the field's response in a reduced basis): 4.2 min on 16 vCPUs (AMD EPYC).", "pydefect, finite-size charge corrections, 28 runs: 2 to 3 s each on 4 vCPUs, summing to 59 s.", "Its runs, timed or not, include those on the perfect crystal, and the semilocal search for the defect's structures."]}}